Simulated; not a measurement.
{"step": "CCHCC* → CHC* + C2*", "face": "Ru(10-15)", "about": "Part of a network of reactions for the thermal atomic layer deposition of Ru on itself. The slab was cut from the crystal at rev-vdW-DF2's lattice (a = 2.711, c = 4.276 Å), and is 7.2 Å thick, with its lowest 50% of atoms held. It has narrow (0001) terraces, between steps of both close-packed sorts. In rev-vdW-DF2's tests of this slab with Cl, CO and an adatom, a finer k-mesh than the energies' moved an energy of adsorption by up to 0.01 eV (0.6%), a wider cell (where the site was the same) by 0.01 eV (0.6%), and more held layers by 0.13 eV (7.0%), where the percentages are of those energies' mean size.", "method": "Plane-wave PAW DFT in our DFT code. rev-vdW-DF2 made the structures and vibrations, from starts that learned potentials proposed, and r²SCAN+rVV10, optB88-vdW and RPBE are single points on those structures. optB88-vdW is close kin to rev-vdW-DF2, so their agreement shows little, and RPBE has no dispersion, so it binds large fragments too weakly. A star marks what is adsorbed. Each fragment is alone in its cell on a clean face, where a film that grows is crowded and rough. Energies are electronic, with no zero-point energy unless they say so. The slab is Ru80, with its lowest 40 atoms held, in a cell of 1.35 nm² by 22.5 Å, with a dipole correction. Its k-mesh is 2×2 shifted for structures and 3×3 for energies, which are extrapolated from a Gaussian smearing of 0.2 eV. Each energy had a search for lower electronic states. rev-vdW-DF2's also tested for a magnet, and the other methods have spin only where it found one. Wavenumbers are with the slab held still, so by the reduced mass the stretch of a bond to one of its atoms is too low, by up to about half where that atom is much the lighter. Reactants and products are each at their lowest found, and apart, from runs that aren't among those timed here. Atoms count as bonded within 1.22 times the sum of their covalent radii plus 0.1 Å, and hollows of different stacking aren't told apart.", "search": "The learned potential PET-MAD began 18 scans and 40 guesses with the bonds half made, and refined the lowest, which it also tried at 24 other places. Another learned potential climbed from 32 copies of the lowest tops. DFT tried 2 of the lowest paths, and a lower one may exist. Moves between sites and conformers are taken to be faster than the step. One calculator jumped between all these structures, which is the likely cause of any warning on its trajectory's energy.", "known_errors": ["Against 15 barriers of small molecules on Ru, Rh, Ir and NiAl, derived from measurements (three are those of functionals that match molecular beams, one of them RPBE), the mean absolute error was 0.41 eV (46% of the mean size) in rev-vdW-DF2, 0.50 (55%) in r²SCAN+rVV10, 0.35 (39%) in optB88-vdW and 0.16 (18%) in RPBE. On average rev-vdW-DF2 put the 7 from the gas 0.56 eV (77%) too low, the 5 splittings on the surface 0.29 eV (31%) too low and the 3 recombinations 0.28 eV (22%) too high. In rev-vdW-DF2, 29 differences between them of over 0.2 eV (0.87 on average) were 58% off, and 86% had the right sign. So rev-vdW-DF2 missed our pass mark (0.2 eV and 25%, with differences under 50% off and 85% right in sign). RPBE met it. Trends between faces are barely tested. No measured case had a halogen, a precursor or a large ligand, or was on Mo or a silicide.", "A random 162 steps were searched again on PET-MAD alone, about three times as hard and from another seed. In rev-vdW-DF2 its top was over 0.1 eV lower (about 14% of a typical barrier) in 24, and that much higher in 11. Only 10 of the lower ones were converged saddles that lead to the products, and those were at most 0.5 eV lower.", "As a test of the program alone, VASP made r²SCAN+rVV10 single points on the same structures for 1099 steps of smaller fragments without spin. Its barriers differed from our DFT code's by a mean 0.004 eV (0.6% of their mean size), and by at most 0.03."], "outcome": "The top is a saddle that was converged on DFT's forces, with a negative curvature along its mode. DFT relaxations from its two sides gave the structures before and after it. Those could stop at 0.05 eV/Å, so either may be a shelf and no true minimum.", "top_above_the_reactants_eV": {"rev-vdW-DF2": 0.58, "r²SCAN+rVV10": 0.62, "optB88-vdW": 0.61, "RPBE": 0.67, "range": "0.09 eV, 15% of their mean size (0.04 eV without RPBE)"}, "reaction_energy_eV": {"rev-vdW-DF2": -0.98, "r²SCAN+rVV10": -1.09, "optB88-vdW": -0.95, "RPBE": -0.92, "range": "0.17 eV, 17% of their mean size (0.14 eV without RPBE)", "signs": "agree"}, "rates": {"about": "By transition-state theory, at kT/h over the highest in free energy of the top and the two sides, with no tunnelling, diffusion or count of equivalent paths. Where two fragments meet, a constant is per site, and is to be multiplied by both coverages. The adsorbate's atoms vibrate harmonically on a rigid slab, with imaginary modes and those under 50 cm⁻¹ raised to that, which understates the entropy of what is loosely bound.", "°C": [200, 300, 400], "forward": {"rev-vdW-DF2_zero_point_change_to_the_top_eV": -0.07, "rev-vdW-DF2_prefactor_over_the_top_at_300_°C_per_s": "5.4e+12", "log10_rate_constant_per_s": {"rev-vdW-DF2": [7.3, 8.3, 9.0], "r²SCAN+rVV10": [6.9, 7.9, 8.7], "optB88-vdW": [6.9, 8.0, 8.7], "RPBE": [6.3, 7.4, 8.3], "range": [1.0, 0.9, 0.7], "range_without_RPBE": [0.4, 0.4, 0.3]}}, "backward": {"rev-vdW-DF2_zero_point_change_to_the_top_eV": 0.01, "rev-vdW-DF2_prefactor_over_the_top_at_300_°C_per_s": "4.0e+12", "log10_rate_constant_per_s": {"rev-vdW-DF2": [-4.1, -1.2, 0.9], "r²SCAN+rVV10": [-5.8, -2.6, -0.3], "optB88-vdW": [-4.1, -1.2, 0.8], "RPBE": [-4.5, -1.5, 0.6], "range": [1.7, 1.4, 1.2], "range_without_RPBE": [1.7, 1.4, 1.2]}}}, "in_rev-vdW-DF2": {"apart": {"CCHCC*": "C to 4 Ru; C to 2 Ru; C to 1 Ru; C to 3 Ru", "CHC*": "C to 3 Ru; C to 2 Ru", "C2*": "C to 3 Ru; C to 4 Ru"}, "along_the_path": {"before": {"eV_against_the_top_on_the_structures_mesh": -0.51, "parting_C2–C3_Å": 1.47, "bonded": "C to 3 Ru (×2); C to 2 Ru; C to 1 Ru"}, "top": {"eV_against_the_top_on_the_structures_mesh": 0.0, "parting_C2–C3_Å": 1.9, "bonded": "C to 3 Ru (×3); C to 2 Ru"}, "after": {"eV_against_the_top_on_the_structures_mesh": -1.25, "parting_C2–C3_Å": 2.96, "bonded": "C to 3 Ru (×3); C to 2 Ru"}}, "at_the_top": {"bonds_to_the_slab_Å": {"C1–Ru(s)": [2.0, 2.07, 2.18], "C2–Ru(s)": [1.98, 2.36, 2.46], "C3–Ru(s)": [2.17, 2.52], "C5–Ru(s)": [2.03, 2.04, 2.09]}, "own_bonds_Å": {"C1–C2": 1.37, "C2–C3": 1.9, "C3–H4": 1.1, "C3–C5": 1.44}, "bader_charge_e": -1.44, "bader_charges_e": {"C1": -0.46, "C2": -0.36, "C3": -0.23, "H4": 0.08, "C5": -0.47}, "work_function_eV": {"clean": 4.87, "with_it": 4.83}, "d_band_centre_of_the_bonded_atoms_when_clean_eV": -1.45, "largest_move_of_a_slab_atom_Å": 0.14, "wavenumbers_cm-1": "532i 200 333 384 415 431 434 484 501 573 743 1024 1111 1265 3028", "structure_Å": "C1 0.00 0.00 0.06; C2 1.19 -0.46 0.56; C3 1.36 -2.31 0.93; H4 1.32 -2.49 2.01; C5 0.41 -2.83 -0.02; Ru(s) 0.26 1.34 -1.49; Ru(s) 0.58 -1.39 -1.52; Ru(s) -1.86 -0.29 -0.63; Ru(s) 2.53 1.49 -0.10; Ru(s) 2.91 -1.20 -0.09; Ru(s) 3.12 -3.81 -0.09; Ru(s) 0.88 -4.15 -1.48; Ru(s) -1.53 -3.02 -0.62"}}, "run_times": ["a search for a fragment's poses with the learned potential PET-MAD (85 atoms): 436 s on 16 vCPUs (Intel Xeon).", "a search for a step's saddles with the learned potential PET-MAD (85 atoms): 1,458 s on 16 vCPUs (Intel Xeon).", "rev-vdW-DF2 search for a saddle and its ends in our DFT code, with the learned potential PET-MAD choosing the steps (85 atoms): 573 s on 16 vCPUs (AMD EPYC).", "rev-vdW-DF2 relaxation of a slab in our DFT code (80 atoms): 45 s on 16 vCPUs (AMD EPYC).", "rev-vdW-DF2 single point on a slab in our DFT code, with a search for lower electronic states, 3 runs (80 to 85 atoms): 29 to 505 s each on 16 vCPUs (AMD EPYC).", "r²SCAN+rVV10 single point on a slab in our DFT code, with a search for lower electronic states, 2 runs (80 to 85 atoms): 156 to 315 s each on 16 vCPUs (AMD EPYC, Intel Xeon).", "optB88-vdW single point on a slab in our DFT code, with a search for lower electronic states, 2 runs (80 to 85 atoms): 48 to 54 s each on 16 vCPUs (AMD EPYC).", "RPBE single point on a slab in our DFT code, with a search for lower electronic states, 2 runs (80 to 85 atoms): 37 to 104 s each on 16 vCPUs (AMD EPYC, Intel Xeon).", "searches for saddles and their ends with a learned potential, and not DFT (85 atoms): 27 s on one shared H100.", "rev-vdW-DF2 force constants of an adsorbate by finite differences in our DFT code (85 atoms): 1,402 s on 16 vCPUs (Intel Xeon)."]}